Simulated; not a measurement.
{"formula": "Ga7Se10", "space_group": "R32", "property": "Seebeck coefficient against doping and temperature", "of": {"carriers": "holes"}, "method": {"name": "Boltzmann equation at a constant relaxation time, on HSE06's bands without spin–orbit coupling, as our own script fitted them to its levels and r²SCAN's", "program": "The DFT code and BoltzTraP2 26.3.1", "known_error": "In our only tests with gaps over 1 eV in r²SCAN, on three oxides and TiCoSb, whose gaps reach 2.2 eV, it fell short of all 14 measured coefficients, typically by a third. Those tests were with spin–orbit coupling. Our checks add no k-points between the lines that a note describes, so a value can occasionally be off by several times what they show, above all where many bands cross near an edge, as in a supercell."}, "notes": ["Each mass is that of one parabolic band with as many holes and the same conductivity or Seebeck coefficient.", "The values without an axis are for grains of all orientations side by side.", "While one sign of carrier conducts, the coefficient depends on how the relaxation time changes with energy, and not on its length. The second set of values has scattering in proportion to the density of states, which in doped crystals missed measurements by more, nearly always falling short, and sometimes had the wrong sign.", "The highest power factor is sought among the dopings of 10¹⁷ to 10²¹ per cm³ that give the coefficient the carriers' own sign, and leave the Fermi level within 0.5 eV of the gap.", "Doping only moves the Fermi level in the static crystal's bands, which is crude at 10²¹ per cm³. Phonon drag and polarons are left out, and whether the crystal can be so doped or so heated isn't calculated.", "The remaining notes are on the crystal's structure and ground state.", "The gap in r²SCAN+rVV10 is typically 20 to 30% too narrow, by our tests."], "caution": "Some of these results are doubtful; see the notes after them.", "values": {"net_doping_per_cm3": [1e+18, 1e+19, 1e+20, 1e+21], "seebeck_coefficient_microvolt_per_K": {"300 K": [678, 480, 279, 59], "600 K": [718, 520, 321, 125], "900 K": [755, 557, 359, 166]}, "seebeck_coefficient_with_scattering_by_density_of_states_microvolt_per_K": {"300 K": [706, 507, 308, 113], "600 K": [761, 562, 364, 166], "900 K": [796, 598, 399, 201]}, "seebeck_coefficient_by_axis_microvolt_per_K": {"a": {"300 K": [667, 469, 268, 36], "600 K": [682, 483, 283, 59], "900 K": [698, 500, 300, 88]}, "c": {"300 K": [699, 501, 301, 92], "600 K": [763, 565, 366, 177], "900 K": [800, 602, 403, 206]}}, "conductivity_over_relaxation_time_1e18_per_ohm_m_s": {"300 K": [0.0052, 0.052, 0.51, 3.7], "600 K": [0.0037, 0.036, 0.36, 2.9], "900 K": [0.0032, 0.031, 0.31, 2.8]}, "conductivity_over_relaxation_time_by_axis_1e18_per_ohm_m_s": {"a": {"300 K": [0.0051, 0.051, 0.49, 3.3], "600 K": [0.003, 0.03, 0.29, 1.9], "900 K": [0.0021, 0.021, 0.2, 1.4]}, "c": {"300 K": [0.0054, 0.054, 0.54, 4.6], "600 K": [0.0049, 0.049, 0.49, 4.8], "900 K": [0.0053, 0.053, 0.53, 5.6]}}, "fermi_level_below_the_valence_band_top_eV": {"300 K": [-0.17, -0.11, -0.05, 0.04], "600 K": [-0.36, -0.25, -0.12, 0.02], "900 K": [-0.57, -0.39, -0.21, 0.0]}, "conductivity_mass_in_electron_masses": {"300 K": [5.4, 5.4, 5.5, 7.6], "600 K": [7.7, 7.7, 7.9, 9.7], "900 K": [8.9, 9.0, 9.1, 10]}, "seebeck_mass_in_electron_masses": {"300 K": [4.2, 4.2, 4.0, 2.0], "600 K": [2.9, 2.9, 2.8, 2.4], "900 K": [2.5, 2.5, 2.5, 2.4]}, "highest_power_factor_over_relaxation_time_1e10_W_per_m_K2_s": {"300 K": 4.7, "600 K": 5.4, "900 K": 7.7}, "doping_at_that_power_factor_per_cm3": {"300 K": 3e+20, "600 K": 4e+20, "900 K": 9e+20}, "seebeck_coefficient_at_that_power_factor_microvolt_per_K": {"300 K": 196, "600 K": 194, "900 K": 172}, "gap_of_these_bands_eV": 2.56}, "structure": {"cell": {"a": 13.298, "c": 16.694}, "sites": [["Ga", "6c", 0, 0, 0.0733], ["Ga", "18f", 0.0047, 0.4179, 0.7494], ["Ga", "18f", 0.0794, 0.1938, 0.2713], ["Se", "6c", 0, 0, 0.3306], ["Se", "9d", 0.5861, 0, 0], ["Se", "9e", 0.1749, 0, 0.5], ["Se", "18f", 0.0311, 0.465, 0.393], ["Se", "18f", 0.0557, 0.8648, 0.1311]], "relaxed_in": "r²SCAN+rVV10", "starting_structure": "a guess, made by putting other elements into another crystal's structure, and relaxing or resizing it with learned potentials"}, "ground_state": {"method": "r²SCAN+rVV10", "program": "dft", "energy_above_hull_meV_per_atom": 3, "magnetic_order": "none"}, "notes_on_the_results": {"notes": ["The holes are so heavy that they may hop rather than move in bands, which the calculation assumes.", "The bands are r²SCAN's, corrected by a fit to HSE06's own levels at 32 k-points. Near the edges the fit misses a point that is left out of it by about 5 meV, on average.", "The bands have a gap of 2.56 eV, against a gap of 2.04 eV in r²SCAN.", "Within 0.3 eV of their top, the valence bands have maxima at the zone-boundary point k = (0.5, 0, 0.5) (one valley). Here k is in the reciprocal axes of the conventional cell. Valleys with a barrier of under 15 meV between them count as one. Where two bands cross, the interpolation can make the crossing look like a valley.", "These bands leave out spin–orbit coupling, which in so large a cell could need more than the 108 GiB of memory that we gave a run. It would change the coefficient wherever it splits or moves a band's edge. In the DFT code's r²SCAN, the bands have a gap of 2.02 eV with it, and a gap of 2.04 eV without.", "The sums count the calculated bands' states within 1.2 eV of the band edges, with BoltzTraP2's limit on the Fermi function's argument (fd._FD_XMAX) set to 60. For the second set, our script finds the mean squared velocity at each energy in bins of 0.005 meV, on up to eight randomly shifted k-meshes.", "BoltzTraP2 interpolated the bands from 286 k-points that symmetry leaves distinct, and misses further points near the edges by about 1 meV. The crystal's lattice planes lie up to 9.5 Å apart, so each k-point near a band edge was put on a line of 12 across the zone, at right angles to those planes. As a check, the sums were repeated with lines of half as many, with other random shifts. That changes the given tables of Seebeck coefficients and conductivities by 3% or less, with a coefficient's size taken as at least 86 μV/K and at most 500."]}, "run_times": {"this_property": ["r²SCAN single point (34 atoms, 3×3×3 k-mesh): 56 s on 4 vCPUs (AMD EPYC).", "r²SCAN single point (34 atoms, 54 k-points): 32 s on 16 vCPUs (AMD EPYC).", "r²SCAN single point with band energies, 6 runs (34 atoms, 3×3×3 k-mesh): from 30 s (bands at 11 k-points) to 99 s (bands at 55 k-points) on 16 vCPUs, summing to 7.1 min.", "r²SCAN single point with band energies, 7 runs (34 atoms, 3×3×3 k-mesh): from 21 s (bands at 4 k-points) to 1.9 min (bands at 36 k-points) on 16 vCPUs, summing to 5.4 min.", "Gaussian-process model of a hybrid's correction to the bands, 3 runs: 1 s each on 4 vCPUs (AMD EPYC), summing to 3 s.", "HSE06 single point with band energies, 5 runs (34 atoms, 4 k-points, bands at 6 k-points, light settings): 69 s to 3.7 min each on 16 vCPUs, summing to 13 min.", "BoltzTraP2, band interpolation and Boltzmann transport, 2 runs (34 atoms, 20 bands): 13 s (178 irreducible k-points) and 18 s (286 irreducible k-points) on 4 vCPUs (Intel Xeon).", "BoltzTraP2, band interpolation and search for valleys (34 atoms, 20 bands, 72 irreducible k-points): 4 s on 4 vCPUs (Intel Xeon).", "Together these used 7.0 vCPU-hours."]}}